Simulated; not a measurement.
{"formula": "EuOs4Sb12", "space_group": "Im-3", "property": "relaxed structure and ground state", "method": {"name": "r²SCAN+rVV10", "program": "dft", "spin_orbit_shift_from": {"band gap": "r²SCAN+rVV10+SOC", "formation energy": "r²SCAN+rVV10+SOC"}, "in_general": "The crystal is relaxed with density functional theory in a plane-wave PAW code, using r²SCAN+rVV10, with spin. That is r²SCAN, a meta-GGA functional, with the nonlocal rVV10 term for dispersion forces. DFT starts from a learned potential's guess (PET-MAD or PET-OMat) where that lies near the starting structure, and from the starting structure too where the guess goes far. A few collinear magnetic orders are tried wherever a moment survives, and the relaxation keeps the starting symmetry unless such an order lowers it. All this is at 0 K, for perfectly ordered crystals, without zero-point energy, spin–orbit coupling or a Hubbard U.", "caveats": ["r²SCAN puts Eu's filled 4f levels too high, which narrows the gap of a compound of divalent Eu or closes it, and its volume can be 5% too small. It also binds trivalent Eu too weakly, by about 0.6 eV for each Eu atom beyond its usual error, in our test against measurement."]}, "notes": ["r²SCAN puts Eu's filled 4f levels too high, which narrows the gap of a compound of divalent Eu or closes it, and its volume can be 5% too small. It also binds trivalent Eu too weakly, by about 0.6 eV for each Eu atom beyond its usual error, in our test against measurement."], "structure": {"cell": {"a": 9.336}, "sites": [["Eu", "2a", 0, 0, 0], ["Os", "8c", 0.25, 0.25, 0.25], ["Sb", "24g", 0, 0.1567, 0.3409]], "relaxed_in": "r²SCAN+rVV10", "starting_structure": "a calculated one from the Materials Project", "before_relaxation": {"space_group": "Im-3", "cell": {"a": 9.659}, "sites": [["Eu", "2a", 0, 0, 0], ["Os", "8c", 0.25, 0.25, 0.25], ["Sb", "24g", 0, 0.1569, 0.3396]]}}, "values": {"volume_Å3_per_atom": 23.94, "density_g_per_cm3": 9.69, "formation_energy_eV_per_atom": -0.21, "cohesive_energy_eV_per_atom": 4.35, "band_gap_eV": 0.0, "formation_energy_with_spin_orbit_eV_per_atom": -0.206, "band_gap_with_spin_orbit_eV": 0.0, "magnetic_order": "ferromagnetic", "net_spin_moment_μB_per_formula_unit": 5.75, "largest_atomic_spin_moment_μB": 6.85}, "notes_on_the_results": {"notes": ["Relaxed EuOs₄Sb₁₂: space group Im-3, 17 atoms in the primitive cell, 23.94 Å³ per atom, 9.69 g/cm³", "Neighbours: Eu has 12 Sb at 3.50 Å [distorted icosahedron]. Os has 6 Sb at 2.63 Å [octahedron, angles 84 to 96°]. Sb has 2 Os at 2.63 Å (125° apart), 2 Sb at 2.93 and 2.97 Å and 1 Eu at 3.50 Å.", "Formation energy: −0.210 eV per atom, from distorted bcc Eu (space group Cmme, antiferromagnetic in r²SCAN+rVV10), hcp Os (space group P6_3/mmc) and rhombohedral Sb (space group R-3m).", "Magnetism: ferromagnetic, with a net moment of 5.75 μB per formula unit (μ₀M = 0.165 T). The moments within atomic spheres, whose radii are about 0.4 of each atom's shortest bond and so grow with it, are Eu 6.85, Os −0.14 μB.", "This is the lowest state found from four collinear starts. On the structure relaxed from parallel spins, rougher runs with fewer k-points give the states these energies in meV per Eu, by the share of Eu–Eu pairs that are opposed: parallel, 0; 1/4 at 8.09 Å, +14.3; all at 8.09 Å, +20; half at 8.09 Å, +23. With each relaxed and with the full k-points, the best other state of short period lies 24 meV per Eu higher. An order that turns over less often, as with two layers up and two down, or unevenly, as with one spin in four, lies closer to parallel spins, at +15.4 meV per Eu with the full k-points, but isn't counted as the best other state.", "Band gap (r²SCAN+rVV10): none, so it is a metal. Its Fermi level lies about 0.8 eV below a gap of about 0.5 eV, with 2 holes between them for every 17 atoms. The density of states at the Fermi level, averaged over about 0.1 eV, is 0.77 per eV per atom. Its spin polarisation is 38%, in favour of the majority spin.", "In r²SCAN+rVV10 it is a metal with spin–orbit coupling and without it. The coupling raises the density of states at the Fermi level by 0.03 per eV per atom, to 0.80.", "Spin moments in μB with the coupling (and without it, on the same k-mesh), started from the ground state's own along c: Eu 6.82 (6.85), net 6.06 (5.60) per formula unit. Orbital moments aren't counted.", "In r²SCAN+rVV10 the coupling raises the formation energy by 0.004 eV per atom, to −0.206."]}, "run_times": {"this_calculation": ["r²SCAN+rVV10 single point (17 atoms, 3×3×3 k-mesh, spin-polarised): 14 s on 4 vCPUs (Intel Xeon).", "r²SCAN+rVV10 single point, 10 runs (spin-polarised): from 8 s (17 atoms, 108 k-points, light settings) to 6.0 min (68 atoms, 64 k-points) on 16 vCPUs, summing to 12 min.", "r²SCAN+rVV10 relaxation, 2 runs (spin-polarised): 16 s (17 atoms, 5×5×5 k-mesh, 5 steps) and 41 s (34 atoms, 54 k-points, 3 steps) on 16 vCPUs.", "r²SCAN+rVV10 single point with band energies (17 atoms, 256 k-points, bands at 35 k-points, spin-polarised): 26 s on 16 vCPUs (AMD EPYC).", "r²SCAN+rVV10 single point with density of states (17 atoms, 4×4×4 k-mesh, 8×8×8 k-mesh for the density of states, spin-polarised): 10 s on 16 vCPUs (AMD EPYC).", "r²SCAN+rVV10+SOC single point with density of states (17 atoms, 4×4×4 k-mesh, 8×8×8 k-mesh for the density of states): 11 min on 16 vCPUs (AMD EPYC).", "Together these used 6.4 vCPU-hours."]}}